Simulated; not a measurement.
{"formula": "Mg2TiAl5", "space_group": "I4/mmm", "property": "relaxed structure and formation energy", "method": {"name": "r²SCAN", "program": "dft", "known_error": "On alloys and other crystals with few anions or none in our tests, it missed measured formation enthalpies by 0.05 eV per atom and volumes by 1.5% on average. Its competing phases and elements may have used any of our builds. Put on one zero, their energies agreed within 0.13 meV per atom in nine of ten, but about one magnetic run in fifty ended in another state."}, "notes": ["A learned potential took the relaxation's first steps, and DFT finished it. No distortion of lower symmetry was looked for, except any that an order of spins or orbitals brings, so the crystal may be unstable against one.", "The hull is built from a list of measured and predicted phases of these elements, in the same method. Most of those were relaxed by a learned potential and then loosely by DFT, which in a few left the potential's cell as it was.", "In our tests the cohesive energies of 22 transition metals missed by 0.4 eV per atom on average, and a compound carries its elements' errors in proportion.", "The states at the Fermi level are averaged over about 0.1 eV.", "A label such as Al1 counts that element's sites, in the structure's order.", "The formation energy is relative to hcp Mg, ω-Ti (lower in r²SCAN than its usual form) and fcc Al.", "Our list of phases has no other structure of this formula, so none was compared."], "values": {"formation_energy_eV_per_atom": -0.171, "energy_above_hull_meV_per_atom": 58, "cohesive_energy_eV_per_atom": 3.43, "band_gap_eV": 0.0, "states_at_fermi_level_per_eV_per_atom": 0.37, "unenhanced_sommerfeld_coefficient_mJ_per_K2_per_mol_of_atoms": 0.88, "density_g_per_cm3": 2.83, "volume_Å3_per_atom": 16.99, "magnetic_order": "none", "dimensions_of_bonding": 3, "is_polar": false, "nearest_neighbours_Å": {"Al–Al": 2.8, "Mg–Mg": 2.8, "Ti–Al": 2.8}, "neighbours": {"Mg": "4 Mg at 2.80 Å and 8 Al (4 at 3.02 and 4 at 3.03 Å) [cuboctahedron]", "Ti": "12 Al (4 at 2.80 and 8 at 2.84 Å) [cuboctahedron]", "Al1": "4 Ti at 2.80 Å and 8 Al at 2.84 Å [cuboctahedron]", "Al2": "6 Al (4 at 2.80 and 2 at 2.84 Å), 2 Ti at 2.84 Å and 4 Mg (2 at 3.02 and 2 at 3.03 Å) [cuboctahedron]"}, "shortest_distances_of_other_pairs_Å": {"Ti–Ti": 3.97}, "lowest_mixture_of_other_formulas": [{"formula": "TiAl3", "space_group": "I4/mmm", "share_of_atoms": 0.433, "formation_energy_eV_per_atom": -0.44}, {"formula": "Mg3Al2", "space_group": "P4_132", "share_of_atoms": 0.375, "formation_energy_eV_per_atom": -0.018, "structure_is_from": "OQMD"}, {"formula": "Mg3Ti2Al18", "space_group": "Fd-3m", "share_of_atoms": 0.192, "formation_energy_eV_per_atom": -0.168, "structure_is_from": "the Materials Project"}], "energy_above_that_mixture_meV_per_atom": 58}, "structure": {"cell": {"a": 3.966, "c": 17.279}, "sites": [["Mg", "4e", 0, 0, 0.2504], ["Ti", "2a", 0, 0, 0], ["Al", "2b", 0, 0, 0.5], ["Al", "8g", 0, 0.5, 0.1177]], "relaxed_in": "r²SCAN", "before_relaxation": {"source": "a calculated one from the Alexandria database", "space_group": "I4/mmm", "cell": {"a": 3.992, "c": 17.384}, "sites": [["Mg", "4e", 0, 0, 0.2516], ["Ti", "2a", 0, 0, 0], ["Al", "2b", 0, 0, 0.5], ["Al", "8g", 0, 0.5, 0.1179]]}}, "notes_on_the_results": {"notes": ["No lower state came from starting with parallel or opposed spins."]}, "run_times": {"relaxation_and_ground_state": ["The learned potential PET-MAD, first guess at the structure, which DFT may not use (8 atoms): 10 s on 4 vCPUs (Intel Xeon).", "r²SCAN single point, 8 runs: from 5 s (8 atoms, 64 k-points, spin-polarised) to 13 s (8 atoms, 392 k-points, light settings) on 4 vCPUs (Intel Xeon), summing to 71 s.", "r²SCAN single point, 2 runs (16 atoms, spin-polarised, light settings): 5 s (196 k-points) and 6 s (128 k-points) on 16 vCPUs (AMD EPYC).", "r²SCAN relaxation, 2 runs (8 atoms): 6 s (675 k-points, 4 steps) and 7 s (400 k-points, 6 steps) on 16 vCPUs (AMD EPYC).", "r²SCAN single point with band energies (8 atoms, 400 k-points, bands at 157 k-points): 12 s on 4 vCPUs (Intel Xeon).", "Together these used 13 vCPU-minutes."]}}